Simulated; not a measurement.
{"material": "amorphous Hf₅₄Si₃₆Al₁₀ oxide", "nominal_atomic_percent": {"Al": 3.39, "Hf": 18.31, "O": 66.1, "Si": 12.2}, "how_its_cells_were_made": "The learned potential PET-MAD-S 1.6 cooled 6 melts of about 100 atoms (starting temperature 4100 to 4500 K) at 91 to 99 K/ps, with its pressure corrected to DFT's, to 45% of their starting temperature, and then to 300 K in a few ps. VASP, in r²SCAN+rVV10 without spin, then relaxed each glass's atoms and volume at 0 K. Springs kept the hot anions from pairing. So fast a quench leaves more disorder than a real glass has, and the composition may really crystallise or unmix.", "cell": "Number 3 of 6. One cell's values scatter about the glass's.", "atoms_in_the_cell": {"Al": 4, "Hf": 18, "O": 66, "Si": 12}, "structure": {"method": "A learned potential's quench, last relaxed in r²SCAN+rVV10 by our DFT code.", "cubic_cell_side_angstrom": 10.805, "positions_angstrom": {"Al": [[4.76, 8.63, 5.66], [0.35, 10.03, 6.41], [3.83, 5.12, 5.39], [1.47, 4.88, 3.91]], "Hf": [[3.13, 0.89, 1.02], [8.14, 0.71, 0.64], [2.66, 8.52, 10.14], [8.98, 8.88, 1.93], [5.44, 9.02, 1.93], [4.82, 2.2, 9.05], [10.79, 10.58, 9.62], [3.33, 5.95, 1.78], [6.41, 6.41, 3.46], [6.23, 2.79, 2.73], [5.69, 10.01, 9.66], [9.25, 2.69, 5.7], [6.36, 4.54, 6.93], [7.55, 7.21, 9.44], [10.04, 7.21, 4.37], [4.97, 1.25, 5.78], [7.54, 10.37, 4.49], [8.1, 0.43, 7.65]], "O": [[5.39, 6.55, 9.21], [4.79, 0.87, 10.56], [2.95, 7.24, 8.58], [5.88, 8.92, 4.31], [8.06, 10.8, 2.6], [3.4, 7.47, 5.38], [2.98, 2.48, 10.19], [3.23, 1.07, 4.45], [10.56, 5.15, 7.3], [5.7, 2.69, 7.01], [0.29, 2.85, 6.27], [8.3, 4.51, 6.15], [8.84, 0.69, 5.53], [1.42, 5.07, 1.98], [9.47, 6.91, 8.63], [8.88, 0.63, 9.59], [4.22, 3.24, 4.98], [4.35, 5.03, 0.37], [8.46, 2.32, 7.45], [2.0, 4.84, 5.83], [3.91, 10.12, 6.14], [8.39, 5.95, 3.52], [4.11, 2.52, 2.4], [1.71, 0.67, 2.45], [6.37, 0.9, 8.78], [4.73, 7.21, 2.52], [9.0, 7.87, 10.8], [3.31, 5.24, 3.69], [1.77, 3.81, 8.3], [0.68, 1.54, 9.2], [4.32, 5.33, 7.18], [7.19, 9.04, 8.77], [0.77, 0.21, 5.03], [6.21, 1.34, 4.17], [5.74, 5.54, 5.22], [9.0, 6.99, 6.07], [5.26, 7.83, 7.1], [7.6, 5.74, 8.02], [10.3, 7.61, 2.42], [6.49, 10.74, 6.32], [9.68, 4.42, 1.68], [6.87, 9.99, 0.54], [7.08, 2.32, 1.08], [9.92, 10.18, 7.66], [2.38, 9.31, 3.87], [2.44, 7.41, 0.89], [1.62, 10.2, 7.64], [8.33, 3.23, 3.69], [0.67, 8.41, 5.68], [5.77, 4.0, 9.21], [4.32, 10.58, 2.13], [3.64, 1.29, 7.6], [2.03, 10.43, 10.64], [8.91, 8.91, 4.15], [3.9, 9.74, 8.73], [10.45, 4.84, 4.2], [6.08, 4.72, 2.61], [9.92, 10.38, 0.76], [0.55, 8.48, 9.72], [0.12, 6.0, 10.65], [0.66, 3.52, 10.79], [7.2, 7.95, 2.21], [7.0, 5.84, 0.05], [1.28, 6.75, 4.04], [1.74, 3.13, 3.72], [4.66, 8.68, 0.1]], "Si": [[4.35, 6.8, 7.94], [5.63, 5.26, 10.26], [9.17, 4.55, 3.21], [0.25, 4.78, 0.9], [9.08, 5.81, 7.14], [3.17, 10.53, 7.55], [10.31, 7.29, 9.98], [0.98, 4.16, 6.91], [2.0, 8.0, 4.77], [3.23, 2.63, 3.8], [1.51, 2.85, 9.59], [1.93, 0.09, 3.93]]}}, "density": {"method": "The volume that VASP's r²SCAN+rVV10 gave after the learned potential's quench.", "known_error": "It was 4% from the measured density (root mean square) in 45 oxide glasses and dense films.", "g_per_cm3": 6.2}, "thermal_conductivity": {"method": "Calculated by the harmonic theory of Allen and Feldman, in r²SCAN+rVV10 without spin, by our plane-wave PAW DFT code. That relaxed the cell's atoms again at its volume, to 0.003 eV/Å, and found its force constants by perturbation theory, at 500 eV and Γ. They were interpolated to 4×4×4 wavevectors, with the long-ranged forces of the Born charges. A mode's diffusivity sums its couplings to the others by the heat flux, and we gave that sum's delta function a Gaussian's standard deviation of 1.3 meV, which is four spacings of the lower half of the modes. The modes have Bose–Einstein statistics, and the structure is frozen at every temperature. Anharmonicity, the long free paths of sound waves, any electrons' heat and a film's interfaces are left out.", "known_error": "It usually reads low, and it failed its check on films. For about 55 bulk oxide glasses at room temperature, it gave a median 0.8 of the measured value, and 0.65 to 1.1 for eight in ten. About a quarter of those were measured as diffusivities, which we multiplied by our own heat capacities. For 19 oxide and nitride films the median was 0.8 too, but that range was 0.5 to 1.6, and it predicted the changes between one laboratory's films no better than assuming none. In–Zn and In–Ga–Zn oxides read 0.45 to 0.75, and no oxide of Hf or Zr could be checked. Other temperatures are nearly unchecked, and the cold values can be much lower still, as Si₃N₄'s was at 100 K.", "at_300_k_w_per_m_k": 0.703, "along_x_y_and_z_at_300_k_w_per_m_k": [0.67, 0.691, 0.747], "by_temperature_w_per_m_k": {"100 K": 0.33, "150 K": 0.465, "200 K": 0.568, "250 K": 0.645, "300 K": 0.703, "400 K": 0.78, "500 K": 0.826, "600 K": 0.854}}, "dielectric_response": {"method": "Perturbation theory in r²SCAN+rVV10 by our DFT code, on a shifted 2×2×2 mesh, with the ions' part from the harmonic modes at Γ. One soft mode can dominate that part in a cell.", "known_error": "These weren't themselves checked against measurements. In 356 oxide cells both constants were a median 2% above those of a method in VASP, whose static constant erred by about 25% against measured oxides. That one was 1.6 to 1.8 times too high for five of nine films with much La or Zr, and only 0.4 to 0.6 of the four highest measured constants, those of Nb₂O₅, SrTa₂O₆, LaLuO₃ and a bismuth borate.", "electronic_dielectric_constant": 3.36, "static_dielectric_constant": 11.6, "mean_born_charges_e": {"Al": 3.06, "Hf": 4.65, "O": -2.08, "Si": 3.44}}, "run_times": ["r²SCAN+rVV10 relaxation, perturbation theory with a field and Allen–Feldman sums in our DFT code (100 atoms): 642 s on 16 vCPUs (AMD EPYC)."]}